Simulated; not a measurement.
{"formula": "Tl2HfI4Cl2", "space_group": "C2/m", "property": "orbital make-up of the electronic states", "method": {"name": "r²SCAN+rVV10, with Löwdin's projections of the states", "program": "our DFT code", "known_error": "In our tests on 61 crystals, our DFT code and VASP agreed within 0.05 eV on a centre and 1 point on a share nine times in ten, but another choice of orbitals often changes a share by 10 to 60% of itself, and typically moves a centre by 0.1 eV, or by 0.3 for an early metal's d and 0.7 for a metal's p."}, "notes": ["Our DFT code projects the states on free atoms' orbitals, made orthogonal by Löwdin's method, and our own script averages over energy, so counts and shares are approximate.", "A shell's centre is the mean energy of the middle 80% of its filled states, over all its element's atoms, and its marks are the means around their 10% and 90% points. Its count includes its share of the bonds, so a formally empty shell has one too.", "Energies are from the valence-band top, and states are counted down to −17 eV. A shell may have gaps between its marks, so its centre is a mean and needn't be a level. Weight in a distant band can pull a mark far out, and the centre too.", "The shares of the highest filled and the lowest empty state are means over any states that are degenerate with them. Those within 0.3 eV can differ, since a flatter band nearby can outweigh that state.", "The rest of the states lies in shells that aren't named, such as most elements' outer s, or in no orbital, as between the atoms. Most metals' empty p shells aren't projected on, so their neighbours' counts and shares take in part of that weight.", "These states are calculated without spin–orbit coupling, which would split Hf 5d, I 5p and Tl 6p.", "The remaining notes are on the crystal's structure and ground state.", "The gap of a halide in r²SCAN+rVV10 is typically 25 to 35% too narrow, by our tests."], "caution": "The crystal's structure or ground state is in some doubt; see the notes after the results.", "values": {"filled_shells": {"Tl 6s": {"electrons_per_atom": 2.0, "centre_eV": -4.06, "lower_mark_eV": -4.8, "upper_mark_eV": -1.2}, "Tl 6p": {"electrons_per_atom": 0.8, "centre_eV": null, "lower_mark_eV": null, "upper_mark_eV": -0.8}, "Hf 5d": {"electrons_per_atom": 2.6, "centre_eV": null, "lower_mark_eV": null, "upper_mark_eV": -1.5}, "I 5p": {"electrons_per_atom": 5.2, "centre_eV": -1.44, "lower_mark_eV": -3.3, "upper_mark_eV": -0.4}, "Cl 3p": {"electrons_per_atom": 5.4, "centre_eV": -2.69, "lower_mark_eV": -4.2, "upper_mark_eV": -1.0}}, "shares_within_0.3_eV_of_the_valence_band_top_percent": {"I 5p": 97, "Cl 3p": 1, "Tl 6p": 1, "the rest": 1}, "shares_within_0.3_eV_of_the_conduction_band_bottom_percent": {"Hf 5d": 76, "Tl 6p": 12, "I 5p": 8, "the rest": 4}, "shares_of_the_highest_filled_state_percent": {"I 5p": 99}, "shares_of_the_lowest_empty_state_percent": {"Hf 5d": 81, "Tl 6p": 12, "I 5p": 3, "the rest": 4}}, "structure": {"cell": {"a": 12.557, "b": 8.083, "c": 8.082, "beta": 130.5}, "sites": [["Tl", "4i", 0.2513, 0, 0.7943], ["Hf", "2a", 0, 0, 0], ["I", "8j", 0.0293, 0.249, 0.2774], ["Cl", "4i", 0.249, 0, 0.2056]], "relaxed_in": "r²SCAN+rVV10", "starting_structure": "a calculated one from the Alexandria database"}, "ground_state": {"method": "r²SCAN+rVV10", "program": "our DFT code", "energy_above_hull_meV_per_atom": 7, "magnetic_order": "none"}, "notes_on_the_results": {"notes": ["Part of Tl 6p lies far down, among the s bands, which pull its lower mark down to −12.2 eV, and can pull its centre too, which comes out at −3.81 eV, so neither is given as a value.", "Part of Hf 5d lies far down, among the s bands, which pull its lower mark down to −11.1 eV, and can pull its centre too, which comes out at −3.34 eV, so neither is given as a value.", "The remaining notes are on the crystal's structure and ground state.", "The crystal's relaxation moved far from the starting structure."]}, "run_times": {"this_property": ["Our DFT code, r²SCAN+rVV10 single point with density of states (9 atoms, 5×5×5 k-mesh, 10×10×10 k-mesh for the density of states): 43 s on 16 vCPUs (Intel Xeon)."]}}